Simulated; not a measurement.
{"formula": "RbSb(AsO4)2", "space_group": "R-3", "property": "effective masses", "method": {"name": "r²SCAN without spin–orbit coupling or phonons, as the bare bands' conductivity masses, averaged over each edge's carriers at 300 K", "program": "The DFT code and BoltzTraP2 26.3.1", "known_error": "We have no test on bands as narrow as its holes', whose masses depend strongly on the functional, and whose real carriers often hop as small polarons, while in our tests the electrons' masses of 12 semiconductors were 8% off HSE06's."}, "notes": ["A carrier's mass is the harmonic mean over directions.", "The distance to the next band is the least at one k-point, among the states within 0.1 eV of the edge.", "Coordinates of k are in the reciprocal axes of the conventional cell.", "The remaining notes are on the crystal's structure and ground state.", "The gap in r²SCAN is typically 20 to 30% too narrow, by our tests."], "structure": {"cell": {"a": 4.949, "c": 27.119}, "sites": [["Rb", "3a", 0, 0, 0], ["Sb", "3b", 0, 0, 0.5], ["As", "6c", 0, 0, 0.2329], ["O", "6c", 0, 0, 0.2929], ["O", "18f", 0.0007, 0.3584, 0.1236]], "relaxed_in": "r²SCAN", "starting_structure": "a calculated one from the Alexandria database"}, "values": {"electron_mass_mₑ": 0.63, "electron_masses_by_direction_mₑ": {"in the ab plane": 0.54, "along c": 0.96}, "electron_density_of_states_mass_mₑ": 0.63, "effective_density_of_conduction_states_at_300_K_per_cm3": 1.2e+19, "conduction_bottom_at": "Γ", "distance_to_the_next_conduction_band_eV": 2.2, "hole_mass_mₑ": 4.2, "hole_masses_by_direction_mₑ": {"in the ab plane": 6.4, "along c": 2.5}, "hole_density_of_states_mass_mₑ": 7.1, "effective_density_of_valence_states_at_300_K_per_cm3": 4.8e+20, "valence_top_at": "zone-boundary point k = (0, 0, 1.5)", "distance_to_the_next_valence_band_eV": 0.0}, "ground_state": {"method": "r²SCAN", "program": "dft", "energy_above_hull_meV_per_atom": 0, "magnetic_order": "none"}, "notes_on_the_results": {"notes": ["Two bands meet at the valence top, to within 5 meV."]}, "run_times": {"this_property": ["r²SCAN single point with band energies, 2 runs (12 atoms, 50 k-points): 14 s (bands at 56 k-points) and 18 s (bands at 83 k-points) on 4 vCPUs (Intel Xeon).", "r²SCAN single point with band energies, 3 runs (12 atoms, 50 k-points): from 9 s (bands at 290 k-points) to 12 s (bands at 320 k-points) on 16 vCPUs (Intel Xeon), summing to 32 s.", "BoltzTraP2, band interpolation and Boltzmann transport (12 atoms, 5 bands, 397 irreducible k-points): 6 s on 4 vCPUs (AMD EPYC).", "Together these used 11 vCPU-minutes."]}}